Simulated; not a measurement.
{"material": "amorphous SiO₂/largely crystalline HfO₂ with an oxide layer of 75% Lu and 25% Be", "family": "dipole layers between amorphous silica and largely crystalline hafnia", "design": {"dopant": "Lu", "codopant": "Be", "share": 25}, "added_cations_1e14_per_cm2": {"Be": 1.81, "Lu": 5.44}, "method": "Learned potentials made this structure. NEP89 quenched the two films, and PET-MAD relaxed them, and then, with every mass set to 25 u, melted the middle of the stack at 5000 K, held it at 3200 K for 4.5 ps, cooled it to 1400 K in 9 ps and then to 100 K, and relaxed it. r²SCAN at 500 eV (PAW, Γ point, dipole correction) then relaxed it for up to 12 steps, towards 0.12 eV/Å. Atoms tagged 0 stayed where the potentials put them, and those tagged 2 moved as one body. The undoped stacks' and crystalline oxides' values were calculated beforehand in the DFT code, with the same PAW files. A threshold shift is the vacuum step of a blank, which is the same stack with a layer of HfO₂, less this stack's.", "check_against_measurements": "This method missed its check: for six elements, differences between mean shifts were 0.32 V off, where 0.25 was allowed and predicting no change gives 0.44. That supports a large change's direction, and not its size. The other quantities are unchecked. No measured shift was compared for Be. No measured shift was compared for Lu.", "limits": "There is no silicon channel, gate metal or fixed charge, and the layer was put at the interface by hand. The potentials have no explicit long-range electrostatics. PET-MAD's energies favour large dipoles more than r²SCAN's do, so it probably exaggerates differences between layers. The slab's free faces can set its gap. The melt's height is fixed by an assumed volume for each oxide, which the added thickness mostly repeats.", "note": "This is one small glass. Its step scatters from glass to glass by 0.6 to 1.2 V, depending on the layer, so only the mean of many is a prediction. A state's shares are as the DFT code divides it among the atoms, and another division would give other shares.", "zero_of_the_shifts": "The blank only adds HfO₂ to HfO₂, which should shift nothing, yet its vacuum step lies 0.26 ± 0.05 V from that of the stack with no layer, for an unknown cause. So the zero of these shifts is unsure by about that much, and those from the blank were mostly more negative than the measured ones. This layer's mean shift is negative from the blank and positive from the stack with no layer, so the calculation doesn't show which way it moves a threshold.", "threshold_shift_of_all_cells_V": {"mean": -0.246, "standard_error": 0.077, "cells": 128, "mean_from_the_stack_with_no_layer": 0.019}, "r2SCAN": {"vacuum_step_hafnia_less_silica_eV": -0.928, "slab_gap_eV": 4.011, "highest_filled_state_shares": {"O": 0.95, "Si": 0.0, "Hf": 0.05, "Lu": 0.0, "Be": 0.0}, "lowest_empty_state_shares": {"O": 0.47, "Si": 0.01, "Hf": 0.43, "Lu": 0.09, "Be": 0.0}, "threshold_shift_V": 0.154, "largest_force_left_eV_per_angstrom": 0.104, "dopants": {"Be": {"effective_coordination_number": 2.98, "oxygen_bond_angstrom": 1.558, "share_of_its_oxygens_on_Si": 0.5, "share_of_its_oxygens_on_Hf": 0.5}, "Lu": {"effective_coordination_number": 5.5, "oxygen_bond_angstrom": 2.226, "share_of_its_oxygens_on_Si": 0.48, "share_of_its_oxygens_on_Hf": 0.71}}, "Si_O_Si_bridges": 39, "oxygens_on_one_Si": 18, "O_O_bonds": 0}, "structure_from_the_learned_potentials": {"cell_angstrom": [10.5, 10.5, 29.0], "elements": "O O O O O O Si O O O O Si O Si O O O O O O Si Si O O O Si O O Si Si O O Si O O O Si Si O O O Si O Si O Si O O O O O Si Si Si O O Si Si O Si O Si O Si O O O Si O O O Si O O O Hf O O O Hf Hf Hf O O O Hf Hf O O O O O O O O O O O Hf O O Hf O Hf O Hf O O Hf Hf O O Hf O O Hf Hf Hf O O O O O Hf Hf Hf O O O O O O Hf O O O Hf Hf O O Hf Hf O O Lu O O O O Lu O Lu Lu Be O Lu O O O Be O Lu O", "tags": "1000110101101101010001000110101111010011010010111001100011011011001000101211222212112122121222211111122121122121211221122221211112122112111222121111111111111111111", "positions_angstrom": [[1.172, 4.615, 17.13], [0.661, 9.747, 8.291], [6.392, 0.08, 6.026], [7.056, 6.276, 7.916], [8.993, 1.553, 12.029], [6.624, 4.351, 9.761], [3.548, 4.322, 8.537], [10.454, 3.947, 12.308], [1.014, 5.761, 5.668], [0.755, 10.201, 14.83], [5.413, 8.822, 12.629], [2.032, 4.522, 5.967], [4.975, 6.326, 11.942], [7.488, 8.884, 9.744], [0.21, 8.219, 6.173], [8.733, 1.961, 9.524], [8.786, 9.761, 7.015], [3.587, 5.293, 9.846], [6.623, 9.384, 8.44], [3.448, 2.837, 9.185], [7.683, 5.137, 8.846], [5.38, 1.288, 15.911], [4.848, 4.446, 7.568], [6.923, 8.059, 6.09], [3.56, 4.6, 5.315], [9.86, 6.942, 9.427], [4.826, 3.786, 11.624], [0.083, 6.417, 8.079], [1.85, 9.683, 9.375], [8.781, 2.547, 8.04], [6.753, 7.751, 10.618], [1.234, 4.566, 14.511], [1.672, 0.95, 14.208], [0.941, 1.651, 12.922], [0.452, 0.403, 5.912], [9.153, 2.592, 16.859], [10.4, 6.648, 6.469], [6.131, 1.59, 6.593], [2.608, 5.036, 12.375], [2.433, 8.166, 9.635], [1.228, 3.154, 5.518], [0.489, 4.903, 18.623], [7.602, 1.926, 7.152], [0.953, 1.858, 6.479], [8.912, 8.23, 9.236], [5.069, 4.354, 5.961], [8.801, 5.758, 9.932], [3.153, 0.626, 13.85], [6.578, 1.982, 10.985], [2.431, 1.623, 7.088], [10.278, 2.245, 7.533], [10.03, 2.451, 12.835], [8.008, 1.266, 10.79], [3.51, 1.493, 8.28], [5.62, 2.829, 5.641], [5.017, 1.381, 7.746], [6.112, 7.506, 12.13], [6.374, 3.584, 11.218], [8.871, 6.285, 5.983], [3.956, 5.153, 11.452], [1.098, 9.71, 10.843], [7.275, 6.494, 6.324], [4.248, 5.146, 16.026], [1.571, 8.124, 11.064], [2.263, 4.556, 7.579], [8.531, 4.134, 7.908], [7.832, 10.183, 10.63], [10.399, 9.663, 6.845], [6.222, 5.468, 5.569], [3.064, 0.186, 9.09], [0.331, 7.056, 10.71], [7.186, 9.444, 6.905], [2.28, 7.871, 12.438], [4.062, 10.182, 23.673], [7.364, 6.48, 19.946], [5.904, 8.067, 19.609], [9.298, 2.536, 21.671], [7.558, 7.742, 23.628], [7.564, 10.185, 23.676], [5.81, 3.783, 23.255], [5.961, 4.93, 19.269], [7.561, 1.125, 22.15], [1.297, 1.967, 15.484], [2.968, 2.296, 17.873], [4.06, 2.489, 23.623], [9.692, 0.793, 15.655], [4.064, 6.369, 22.15], [9.311, 0.005, 21.862], [6.112, 0.323, 14.885], [4.059, 4.932, 23.681], [0.195, 7.424, 15.752], [2.304, 2.529, 21.67], [0.565, 4.929, 23.685], [9.306, 7.783, 21.67], [5.813, 0.006, 21.858], [6.401, 1.246, 17.231], [5.627, 6.697, 18.114], [8.194, 7.521, 16.817], [2.728, 3.022, 19.727], [7.4, 3.734, 19.74], [0.582, 0.87, 20.086], [5.814, 9.034, 23.248], [5.807, 2.533, 21.667], [4.25, 7.034, 16.593], [7.56, 4.934, 23.685], [10.031, 4.157, 15.751], [10.113, 7.079, 13.292], [0.555, 2.487, 23.626], [9.308, 3.784, 23.26], [3.76, 0.38, 18.336], [5.813, 5.254, 21.866], [4.062, 0.405, 16.349], [7.561, 6.372, 22.155], [8.081, 1.052, 19.543], [10.083, 0.045, 17.42], [2.315, 9.031, 23.248], [0.565, 6.366, 22.153], [8.887, 7.505, 14.817], [2.937, 8.082, 15.293], [2.32, 7.778, 21.663], [7.554, 2.491, 23.628], [4.068, 7.74, 23.621], [9.313, 5.257, 21.873], [9.66, 10.324, 19.411], [4.061, 1.12, 22.148], [2.168, 7.776, 19.513], [0.841, 6.172, 19.665], [2.544, 7.192, 17.678], [10.493, 8.411, 18.874], [0.57, 7.737, 23.62], [0.842, 3.627, 19.493], [2.313, 5.251, 21.863], [9.312, 9.036, 23.253], [3.937, 1.328, 20.06], [7.412, 7.078, 13.085], [0.563, 10.178, 23.679], [8.892, 7.177, 18.608], [7.687, 2.515, 18.262], [6.308, 4.02, 17.471], [2.309, 0.003, 21.859], [0.56, 1.119, 22.153], [2.311, 3.783, 23.256], [2.312, 9.61, 18.587], [5.814, 7.782, 21.663], [6.941, 9.411, 16.743], [9.466, 2.565, 14.379], [5.198, 9.463, 18.409], [4.896, 2.795, 15.577], [7.446, 4.147, 12.248], [2.716, 3.445, 16.077], [4.037, 7.195, 20.058], [1.574, 6.827, 14.082], [1.273, 8.904, 16.67], [5.385, 4.094, 16.262], [4.099, 4.388, 19.643], [4.432, 9.498, 14.251], [5.585, 8.206, 15.714], [8.59, 9.663, 15.249], [9.482, 5.234, 18.057], [1.388, 4.313, 12.939], [7.761, 8.891, 18.996], [8.888, 5.617, 12.259], [8.834, 5.411, 14.939]]}, "structure_after_r2SCAN": {"cell_angstrom": [10.5, 10.5, 29.0], "elements": "O O O O O O Si O O O O Si O Si O O O O O O Si Si O O O Si O O Si Si O O Si O O O Si Si O O O Si O Si O Si O O O O O Si Si Si O O Si Si O Si O Si O Si O O O Si O O O Si O O O Hf O O O Hf Hf Hf O O O Hf Hf O O O O O O O O O O O Hf O O Hf O Hf O Hf O O Hf Hf O O Hf O O Hf Hf Hf O O O O O Hf Hf Hf O O O O O O Hf O O O Hf Hf O O Hf Hf O O Lu O O O O Lu O Lu Lu Be O Lu O O O Be O Lu O", "tags": "1000110101101101010001000110101111010011010010111001100011011011001000101211222212112122121222211111122121122121211221122221211112122112111222121111111111111111111", "positions_angstrom": [[1.212, 4.522, 17.07], [0.661, 9.747, 8.291], [6.392, 0.08, 6.026], [7.056, 6.276, 7.916], [8.994, 1.534, 12.017], [6.62, 4.345, 9.751], [3.548, 4.322, 8.537], [10.484, 3.926, 12.234], [1.014, 5.761, 5.668], [0.826, 10.112, 14.654], [5.476, 8.83, 12.538], [2.032, 4.522, 5.967], [4.998, 6.319, 11.934], [7.499, 8.873, 9.728], [0.21, 8.219, 6.173], [8.733, 1.961, 9.523], [8.786, 9.761, 7.015], [3.592, 5.297, 9.843], [6.623, 9.384, 8.44], [3.448, 2.837, 9.185], [7.683, 5.137, 8.846], [5.31, 1.2, 15.848], [4.848, 4.446, 7.568], [6.923, 8.059, 6.09], [3.56, 4.6, 5.315], [9.86, 6.935, 9.426], [4.831, 3.781, 11.622], [0.083, 6.417, 8.079], [1.855, 9.679, 9.366], [8.781, 2.547, 8.04], [6.772, 7.708, 10.561], [1.226, 4.518, 14.468], [1.74, 0.862, 14.035], [0.981, 1.628, 12.802], [0.452, 0.403, 5.912], [9.139, 2.509, 16.758], [10.4, 6.648, 6.469], [6.131, 1.59, 6.593], [2.622, 5.041, 12.377], [2.436, 8.158, 9.596], [1.228, 3.154, 5.518], [0.51, 4.813, 18.546], [7.602, 1.926, 7.152], [0.953, 1.858, 6.479], [8.924, 8.226, 9.217], [5.069, 4.354, 5.961], [8.803, 5.753, 9.93], [3.217, 0.558, 13.642], [6.573, 1.962, 10.976], [2.431, 1.623, 7.088], [10.278, 2.245, 7.533], [10.071, 2.433, 12.77], [8.004, 1.251, 10.78], [3.51, 1.493, 8.28], [5.62, 2.829, 5.641], [5.017, 1.381, 7.746], [6.152, 7.488, 12.08], [6.376, 3.566, 11.203], [8.871, 6.285, 5.983], [3.972, 5.152, 11.444], [1.118, 9.692, 10.84], [7.275, 6.494, 6.324], [4.256, 5.078, 15.887], [1.592, 8.107, 11.033], [2.263, 4.556, 7.579], [8.531, 4.134, 7.908], [7.846, 10.164, 10.623], [10.399, 9.663, 6.845], [6.222, 5.468, 5.569], [3.064, 0.186, 9.09], [0.345, 7.049, 10.693], [7.186, 9.444, 6.905], [2.338, 7.834, 12.383], [4.13, 10.069, 23.594], [7.42, 6.372, 19.853], [5.983, 7.952, 19.536], [9.366, 2.422, 21.592], [7.626, 7.629, 23.548], [7.632, 10.072, 23.596], [5.877, 3.67, 23.176], [5.96, 4.843, 19.166], [7.629, 1.012, 22.071], [1.39, 1.844, 15.346], [2.996, 2.176, 17.773], [4.128, 2.376, 23.543], [9.835, 0.765, 15.57], [4.132, 6.256, 22.07], [9.379, -0.108, 21.782], [6.149, 0.262, 14.882], [4.126, 4.819, 23.602], [0.269, 7.408, 15.716], [2.372, 2.416, 21.591], [0.632, 4.816, 23.606], [9.374, 7.67, 21.59], [5.881, -0.107, 21.779], [6.184, 1.183, 17.276], [5.681, 6.617, 18.009], [8.269, 7.488, 16.78], [2.73, 2.876, 19.627], [7.384, 3.624, 19.614], [0.693, 0.81, 20.003], [5.882, 8.921, 23.168], [5.875, 2.42, 21.588], [4.336, 6.944, 16.493], [7.627, 4.821, 23.606], [10.016, 4.154, 15.723], [10.173, 7.056, 13.261], [0.622, 2.374, 23.546], [9.376, 3.671, 23.18], [3.893, 0.296, 18.248], [5.881, 5.14, 21.786], [3.997, 0.266, 16.209], [7.629, 6.259, 22.076], [8.191, 0.96, 19.307], [10.358, 0.019, 17.302], [2.383, 8.918, 23.169], [0.633, 6.253, 22.073], [8.971, 7.511, 14.795], [3.011, 8.007, 15.209], [2.388, 7.665, 21.584], [7.622, 2.378, 23.549], [4.136, 7.627, 23.542], [9.38, 5.144, 21.794], [9.801, 10.286, 19.244], [4.129, 1.007, 22.068], [2.249, 7.671, 19.419], [0.853, 6.096, 19.563], [2.649, 7.096, 17.602], [10.602, 8.363, 18.798], [0.638, 7.624, 23.54], [0.856, 3.544, 19.426], [2.381, 5.138, 21.783], [9.38, 8.923, 23.174], [3.99, 1.218, 19.981], [7.447, 7.07, 13.03], [0.63, 10.065, 23.599], [8.983, 7.123, 18.565], [7.641, 2.432, 18.124], [6.288, 3.964, 17.348], [2.377, -0.11, 21.78], [0.628, 1.006, 22.073], [2.378, 3.67, 23.176], [2.466, 9.507, 18.534], [5.882, 7.669, 21.584], [6.969, 9.354, 16.677], [9.55, 2.558, 14.324], [5.29, 9.336, 18.317], [4.86, 2.706, 15.478], [7.462, 4.126, 12.219], [2.719, 3.367, 15.991], [4.125, 7.021, 19.988], [1.634, 6.76, 14.018], [1.41, 8.885, 16.584], [5.367, 4.015, 16.14], [4.115, 4.233, 19.534], [4.462, 9.432, 14.172], [5.662, 8.136, 15.617], [8.667, 9.667, 15.248], [9.519, 5.155, 17.925], [1.396, 4.282, 12.9], [7.856, 8.804, 18.965], [8.909, 5.596, 12.264], [8.86, 5.404, 14.862]]}, "run_times": ["melt and quench of 2 cells with the learned potential PET-MAD, 64 runs (163 atoms): 2,660 to 5,688 s each on 4 vCPUs (AMD EPYC, Intel Xeon).", "r²SCAN relaxation, 128 runs (163 atoms): 134 to 571 s each on 16 vCPUs (AMD EPYC, Intel Xeon).", "HSE06 single point, 4 runs (163 atoms): 427 to 854 s each on 16 vCPUs (AMD EPYC, Intel Xeon)."]}